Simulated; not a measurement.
{"series": "Ions by the loss of Me from SiMe₄₋ₙ(OEt)ₙ, in the gas", "what_changes": "the number of Me ligands that OEt replaces, n", "about": "These values are gathered from the members' own records, and the series may have further members that aren't given here. A pair of members is compared in the methods that have both. The methods disagree on it if two put it in opposite orders, each by more than any stated margin, and it's otherwise too close to tell if one is within that margin. Signs are counted likewise. A percentage is null where the mean size is within the margin. Agreement between methods doesn't show that they're right.", "quantities": [{"quantity": "the threshold at 0 K of dissociative attachment, with the electron on what is lost, in eV", "methods_and_checks": ["A threshold is the least energy that an electron has to bring for the parts at rest, with no barrier or resonance calculated, and a negative one means that the step gives out energy. Single points in PySCF, in a triple-zeta basis with diffuse functions (quadruple zeta for CCSD(T)), on ωB97X-D3(BJ) structures, with a shared spin–orbit shift and, unless the value is vertical, zero-point energy. A member may never have been made. Each ion has the lowest form that any start reached. Other isomers weren't searched for, and may lie lower. Thresholds of attachment aren't checked against measurements."], "members": [{"member": "e⁻ + SiMe4 → SiMe3 + CH3⁻", "ωB97M-V": 3.97, "PBE0-D3(BJ)": 3.86, "r²SCAN-D4": 3.75, "B2GP-PLYP-D3(BJ)": 3.9, "CCSD(T)": 3.88}, {"member": "e⁻ + SiMe3(OEt) → SiMe2(OEt) + CH3⁻", "ωB97M-V": 4.01, "PBE0-D3(BJ)": 3.9, "r²SCAN-D4": 3.79, "B2GP-PLYP-D3(BJ)": 3.94, "CCSD(T)": 3.93}, {"member": "e⁻ + SiMe2(OEt)2 → SiMe(OEt)2 + CH3⁻", "ωB97M-V": 4.1, "PBE0-D3(BJ)": 3.97, "r²SCAN-D4": 3.86, "B2GP-PLYP-D3(BJ)": 4.02, "CCSD(T)": 4.02}, {"member": "e⁻ + SiMe(OEt)3 → Si(OEt)3 + CH3⁻", "ωB97M-V": 4.19, "PBE0-D3(BJ)": 4.06, "r²SCAN-D4": 3.92, "B2GP-PLYP-D3(BJ)": 4.09}], "agreement": {"margin": 0.05, "all methods": {"on_each_member's_sign": {"agree": 4, "disagree": 0}, "on_each_pair's_order": {"agree": 5, "disagree": 0, "too_close_to_tell": 1}}, "PBE0-D3(BJ) against ωB97M-V": {"on_each_member's_sign": {"agree": 4, "disagree": 0}, "on_each_pair's_order": {"agree": 5, "disagree": 0, "too_close_to_tell": 1}, "mean_difference": -0.12, "mean_absolute_difference_as_percent_of_the_mean_size": 3.0, "mean_absolute_difference_in_changes_between_members_as_percent_of_their_mean_size": 10.7}, "r²SCAN-D4 against ωB97M-V": {"on_each_member's_sign": {"agree": 4, "disagree": 0}, "on_each_pair's_order": {"agree": 5, "disagree": 0, "too_close_to_tell": 1}, "mean_difference": -0.238, "mean_absolute_difference_as_percent_of_the_mean_size": 5.8, "mean_absolute_difference_in_changes_between_members_as_percent_of_their_mean_size": 22.7}, "B2GP-PLYP-D3(BJ) against ωB97M-V": {"on_each_member's_sign": {"agree": 4, "disagree": 0}, "on_each_pair's_order": {"agree": 5, "disagree": 0, "too_close_to_tell": 1}, "mean_difference": -0.08, "mean_absolute_difference_as_percent_of_the_mean_size": 2.0, "mean_absolute_difference_in_changes_between_members_as_percent_of_their_mean_size": 13.3}, "CCSD(T) against ωB97M-V": {"on_each_member's_sign": {"agree": 3, "disagree": 0}, "on_each_pair's_order": {"agree": 2, "disagree": 0, "too_close_to_tell": 1}, "mean_difference": -0.0833, "mean_absolute_difference_as_percent_of_the_mean_size": 2.1, "mean_absolute_difference_in_changes_between_members_as_percent_of_their_mean_size": 7.7}}}, {"quantity": "the threshold at 0 K of dissociative ionisation, in eV", "methods_and_checks": ["A threshold is the least energy that an electron has to bring for the parts at rest, with no barrier or resonance calculated, and a negative one means that the step gives out energy. Single points in PySCF, in a triple-zeta basis with diffuse functions (quadruple zeta for CCSD(T)), on ωB97X-D3(BJ) structures, with a shared spin–orbit shift and, unless the value is vertical, zero-point energy. A member may never have been made. Each ion has the lowest form that any start reached. Other isomers weren't searched for, and may lie lower. The check that follows covers only the members that are marked as within it. On 16 measured thresholds of dissociative ionisation (of halomethanes, three hydrides and three carbonyls), ωB97M-V is off by a mean of 0.25 eV (2.1%), which passes the limit of 3% that was set beforehand, as do its trends."], "members": [{"member": "e⁻ + SiMe4 → SiMe3⁺ + CH3 + 2 e⁻", "ωB97M-V": 10.07, "PBE0-D3(BJ)": 10.03, "r²SCAN-D4": 9.92, "B2GP-PLYP-D3(BJ)": 10.01, "CCSD(T)": 10.19}, {"member": "e⁻ + SiMe3(OEt) → SiMe2(OEt)⁺ + CH3 + 2 e⁻", "ωB97M-V": 9.81, "PBE0-D3(BJ)": 9.77, "r²SCAN-D4": 9.64, "B2GP-PLYP-D3(BJ)": 9.72, "CCSD(T)": 9.9}, {"member": "e⁻ + SiMe2(OEt)2 → SiMe(OEt)2⁺ + CH3 + 2 e⁻", "ωB97M-V": 9.77, "PBE0-D3(BJ)": 9.72, "r²SCAN-D4": 9.59, "B2GP-PLYP-D3(BJ)": 9.65, "CCSD(T)": 9.83}, {"member": "e⁻ + SiMe(OEt)3 → Si(OEt)3⁺ + CH3 + 2 e⁻", "ωB97M-V": 9.92, "PBE0-D3(BJ)": 9.87, "r²SCAN-D4": 9.71, "B2GP-PLYP-D3(BJ)": 9.76}], "agreement": {"margin": 0.05, "all methods": {"on_each_member's_sign": {"agree": 4, "disagree": 0}, "on_each_pair's_order": {"agree": 4, "disagree": 0, "too_close_to_tell": 2}}, "PBE0-D3(BJ) against ωB97M-V": {"on_each_member's_sign": {"agree": 4, "disagree": 0}, "on_each_pair's_order": {"agree": 5, "disagree": 0, "too_close_to_tell": 1}, "mean_difference": -0.045, "mean_absolute_difference_as_percent_of_the_mean_size": 0.5, "mean_absolute_difference_in_changes_between_members_as_percent_of_their_mean_size": 4.0}, "r²SCAN-D4 against ωB97M-V": {"on_each_member's_sign": {"agree": 4, "disagree": 0}, "on_each_pair's_order": {"agree": 5, "disagree": 0, "too_close_to_tell": 1}, "mean_difference": -0.177, "mean_absolute_difference_as_percent_of_the_mean_size": 1.8, "mean_absolute_difference_in_changes_between_members_as_percent_of_their_mean_size": 18.8}, "B2GP-PLYP-D3(BJ) against ωB97M-V": {"on_each_member's_sign": {"agree": 4, "disagree": 0}, "on_each_pair's_order": {"agree": 4, "disagree": 0, "too_close_to_tell": 2}, "mean_difference": -0.107, "mean_absolute_difference_as_percent_of_the_mean_size": 1.1, "mean_absolute_difference_in_changes_between_members_as_percent_of_their_mean_size": 32.7}, "CCSD(T) against ωB97M-V": {"on_each_member's_sign": {"agree": 3, "disagree": 0}, "on_each_pair's_order": {"agree": 2, "disagree": 0, "too_close_to_tell": 1}, "mean_difference": 0.09, "mean_absolute_difference_as_percent_of_the_mean_size": 0.9, "mean_absolute_difference_in_changes_between_members_as_percent_of_their_mean_size": 20.0}}}, {"quantity": "the threshold at 0 K of dissociative attachment, with the electron on what remains, in eV", "methods_and_checks": ["A threshold is the least energy that an electron has to bring for the parts at rest, with no barrier or resonance calculated, and a negative one means that the step gives out energy. Single points in PySCF, in a triple-zeta basis with diffuse functions (quadruple zeta for CCSD(T)), on ωB97X-D3(BJ) structures, with a shared spin–orbit shift and, unless the value is vertical, zero-point energy. A member may never have been made. Each ion has the lowest form that any start reached. Other isomers weren't searched for, and may lie lower. Thresholds of attachment aren't checked against measurements."], "members": [{"member": "e⁻ + SiMe4 → SiMe3⁻ + CH3", "ωB97M-V": 3.1, "PBE0-D3(BJ)": 3.07, "r²SCAN-D4": 2.94, "B2GP-PLYP-D3(BJ)": 3.08, "CCSD(T)": 3.02}, {"member": "e⁻ + SiMe3(OEt) → SiMe2(OEt)⁻ + CH3", "ωB97M-V": 3.02, "PBE0-D3(BJ)": 2.99, "r²SCAN-D4": 2.86, "B2GP-PLYP-D3(BJ)": 3.02, "CCSD(T)": 2.97}, {"member": "e⁻ + SiMe2(OEt)2 → SiMe(OEt)2⁻ + CH3", "ωB97M-V": 2.88, "PBE0-D3(BJ)": 2.87, "r²SCAN-D4": 2.75, "B2GP-PLYP-D3(BJ)": 2.91, "CCSD(T)": 2.86}, {"member": "e⁻ + SiMe(OEt)3 → Si(OEt)3⁻ + CH3", "ωB97M-V": 2.65, "PBE0-D3(BJ)": 2.65, "r²SCAN-D4": 2.52, "B2GP-PLYP-D3(BJ)": 2.7}], "agreement": {"margin": 0.05, "all methods": {"on_each_member's_sign": {"agree": 4, "disagree": 0}, "on_each_pair's_order": {"agree": 5, "disagree": 0, "too_close_to_tell": 1}}, "PBE0-D3(BJ) against ωB97M-V": {"on_each_member's_sign": {"agree": 4, "disagree": 0}, "on_each_pair's_order": {"agree": 6, "disagree": 0}, "mean_difference": -0.0175, "mean_absolute_difference_as_percent_of_the_mean_size": 0.6, "mean_absolute_difference_in_changes_between_members_as_percent_of_their_mean_size": 7.4}, "r²SCAN-D4 against ωB97M-V": {"on_each_member's_sign": {"agree": 4, "disagree": 0}, "on_each_pair's_order": {"agree": 6, "disagree": 0}, "mean_difference": -0.145, "mean_absolute_difference_as_percent_of_the_mean_size": 5.0, "mean_absolute_difference_in_changes_between_members_as_percent_of_their_mean_size": 8.1}, "B2GP-PLYP-D3(BJ) against ωB97M-V": {"on_each_member's_sign": {"agree": 4, "disagree": 0}, "on_each_pair's_order": {"agree": 6, "disagree": 0}, "mean_difference": 0.015, "mean_absolute_difference_as_percent_of_the_mean_size": 0.9, "mean_absolute_difference_in_changes_between_members_as_percent_of_their_mean_size": 16.1}, "CCSD(T) against ωB97M-V": {"on_each_member's_sign": {"agree": 3, "disagree": 0}, "on_each_pair's_order": {"agree": 2, "disagree": 0, "too_close_to_tell": 1}, "mean_difference": -0.05, "mean_absolute_difference_as_percent_of_the_mean_size": 1.7, "mean_absolute_difference_in_changes_between_members_as_percent_of_their_mean_size": 27.3}}}]}